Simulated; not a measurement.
{"formula": "ZrRuSn", "space_group": "P4/nmm", "property": "relaxed structure and formation energy", "method": {"name": "r²SCAN", "program": "dft", "known_error": "On alloys and other crystals with few anions or none in our tests, it missed measured formation enthalpies by 0.05 eV per atom and volumes by 1.5% on average. Its competing phases and elements may have used any of our builds. Put on one zero, their energies agreed within 0.13 meV per atom in nine of ten, but about one magnetic run in fifty ended in another state."}, "notes": ["A learned potential took the relaxation's first steps, and DFT finished it. No distortion of lower symmetry was looked for, except any that an order of spins or orbitals brings, so the crystal may be unstable against one.", "The values with spin–orbit coupling rest on a further run, with no atom moved. All the others leave it out.", "The hull is built from a list of measured and predicted phases of these elements, in the same method. Most of those were relaxed by a learned potential and then loosely by DFT, which in a few left the potential's cell as it was.", "In our tests the cohesive energies of 22 transition metals missed by 0.4 eV per atom on average, and a compound carries its elements' errors in proportion.", "The states at the Fermi level are averaged over about 0.1 eV.", "The formation energy is relative to ω-Zr (lower in r²SCAN than its usual form), hcp Ru and grey Sn.", "r²SCAN puts grey tin, the reference for Sn, about 0.1 eV per atom too far below white tin, the metal (against the real difference in Mehl et al., arXiv:2010.07168). So a metal's formation energy can be about 0.1 eV too high for each Sn atom, as our fit to measured intermetallics also finds, with a wide scatter. That changes its energy above the hull only where elemental Sn is a competing phase."], "structure": {"origin_choice": 2, "cell": {"a": 4.32, "c": 6.564}, "sites": [["Zr", "2c", 0.25, 0.25, 0.2667], ["Ru", "2a", 0.75, 0.25, 0], ["Sn", "2c", 0.25, 0.25, 0.7399]], "relaxed_in": "r²SCAN", "before_relaxation": {"source": "a calculated one from the Alexandria database", "space_group": "P4/nmm", "origin_choice": 2, "cell": {"a": 4.33, "c": 6.602}, "sites": [["Zr", "2c", 0.25, 0.25, 0.2687], ["Ru", "2a", 0.75, 0.25, 0], ["Sn", "2c", 0.25, 0.25, 0.7366]]}}, "values": {"formation_energy_eV_per_atom": -0.556, "energy_above_hull_meV_per_atom": 80, "cohesive_energy_eV_per_atom": 5.64, "band_gap_eV": 0.0, "states_at_fermi_level_per_eV_per_atom": 0.28, "unenhanced_sommerfeld_coefficient_mJ_per_K2_per_mol_of_atoms": 0.65, "density_g_per_cm3": 8.43, "volume_Å3_per_atom": 20.42, "magnetic_order": "none", "formation_energy_with_spin_orbit_eV_per_atom": -0.556, "band_gap_with_spin_orbit_eV": 0.0, "states_at_fermi_level_with_spin_orbit_per_eV_per_atom": 0.28, "dimensions_of_bonding": 3, "is_polar": false, "nearest_neighbours_Å": {"Ru–Sn": 2.75, "Zr–Ru": 2.78}, "neighbours": {"Zr": "4 Ru at 2.78 Å and 5 Sn (4 at 3.06 and 1 at 3.11 Å)", "Ru": "4 Sn at 2.75 Å, 4 Zr at 2.78 Å and 4 Ru at 3.05 Å [distorted cuboctahedron]", "Sn": "4 Ru at 2.75 Å and 5 Zr (4 at 3.06 and 1 at 3.11 Å)"}, "lowest_mixture_of_other_formulas": [{"formula": "Ru2ZrSn", "space_group": "Fm-3m", "share_of_atoms": 0.667, "formation_energy_eV_per_atom": -0.655, "structure_is_from": "the Materials Project"}, {"formula": "Zr5Sn4", "space_group": "P6_3/mcm", "share_of_atoms": 0.25, "formation_energy_eV_per_atom": -0.65, "structure_is_from": "the Materials Project"}, {"formula": "ZrSn2", "space_group": "Fddd", "share_of_atoms": 0.083, "formation_energy_eV_per_atom": -0.434, "structure_is_from": "the Materials Project"}], "energy_above_that_mixture_meV_per_atom": 80}, "notes_on_the_results": {"notes": ["Another structure of this formula, one built by analogy with a form of ZrRuGe, in space group Ima2, lies 54 meV per atom above the crystal.", "No lower state came from starting with parallel spins.", "Its electrons could fill whole bands, but these overlap the next by at least 1.51 eV."]}, "run_times": {"relaxation_and_ground_state": ["The learned potential PET-MAD, first guess at the structure, which DFT may not use (6 atoms): 15 s on 4 vCPUs (AMD EPYC).", "r²SCAN single point, 5 runs (6 atoms): from 7 s (256 k-points, light settings) to 18 s (256 k-points, spin-polarised, light settings) on 4 vCPUs (Intel Xeon), summing to 65 s.", "r²SCAN relaxation (6 atoms, 294 k-points, 6 steps): 16 s on 4 vCPUs (Intel Xeon).", "r²SCAN single point with band energies (6 atoms, 384 k-points, bands at 179 k-points): 14 s on 4 vCPUs (Intel Xeon).", "r²SCAN single point with density of states (6 atoms, 245 k-points, 1,960-point k-mesh for the density of states): 18 s on 4 vCPUs (Intel Xeon).", "r²SCAN+SOC single point with density of states (6 atoms, 245 k-points, 1,960-point k-mesh for the density of states): 18 s on 16 vCPUs (Intel Xeon).", "Together these used 13 vCPU-minutes."]}}